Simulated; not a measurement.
{"formula": "NbSe2Br2", "space_group": "C2/m", "property": "spin–orbit splittings at the band edges", "method": {"name": "r²SCAN with spin–orbit coupling", "program": "dft", "known_error": "In our tests on 11 semiconductors with no atom heavier than tellurium, r²SCAN's split-off energies were typically 5% under the measured ones (in Carrier and Wei, arXiv:cond-mat/0403409), while its gaps are usually too narrow, and its spin splittings have had only one test against measurement (Sakano et al., arXiv:1205.3005)."}, "notes": ["The bands, and so the gap, were made self-consistent with spin–orbit coupling, with no atom moved.", "The crystal has an inversion, which with time reversal keeps every level twofold, so no band's spins are split.", "Coordinates of k are in the reciprocal axes of the conventional cell."], "caution": "The crystal's structure or ground state is in some doubt; see the notes after the results.", "structure": {"cell": {"a": 6.666, "b": 11.697, "c": 7.106, "beta": 111.7}, "sites": [["Nb", "4g", 0, 0.1256, 0], ["Se", "4i", 0.1447, 0, 0.3309], ["Se", "4i", 0.3488, 0, 0.1341], ["Br", "8j", 0.2216, 0.2083, 0.7681]], "relaxed_in": "r²SCAN+rVV10", "starting_structure": "a measured one from the Crystallography Open Database"}, "values": {"r²SCAN_gap_without_the_coupling_eV": 1.07, "r²SCAN_gap_with_the_coupling_eV": 1.07, "valence_top_at": "near k = (0, 0.75, 0.5)", "conduction_bottom_at": "near k = (0.22, 0.5, 0.28)", "valence_spin_splitting_meV": 0, "valence_spin_splitting_coefficient_α_eV_Å": 0, "conduction_spin_splitting_meV": 0, "conduction_spin_splitting_coefficient_α_eV_Å": 0}, "ground_state": {"method": "r²SCAN+rVV10", "program": "dft", "energy_above_hull_meV_per_atom": 0, "magnetic_order": "none"}, "notes_on_the_results": {"notes": ["Without the coupling, neither edge is a threefold level that lies clear of the other bands, so no split-off energy is given.", "The remaining notes are on the crystal's structure and ground state.", "At its size, the gap in r²SCAN+rVV10 is typically 20 to 40% too narrow, by our tests, and can be under half the real one."]}, "run_times": {"this_property": ["r²SCAN single point, 2 runs (10 atoms): 6 s (36 k-points) and 20 s (180 k-points) on 4 vCPUs (AMD EPYC).", "r²SCAN single point with band energies (10 atoms, 36 k-points, bands at 99 k-points): 8 s on 16 vCPUs (AMD EPYC).", "r²SCAN single point with band energies, 2 runs (10 atoms, 36 k-points): 18 s (bands at 58 k-points) and 18 s (bands at 60 k-points) on 4 vCPUs (AMD EPYC).", "r²SCAN+SOC single point with band energies (10 atoms, 36 k-points, with a search for the band edges over many further k-points): 10 s on 16 vCPUs (AMD EPYC).", "Together these used 8.9 vCPU-minutes."]}}